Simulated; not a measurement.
{"formula": "C30H18N4O6", "space_group": "P1", "property": "Bader charges", "method": {"name": "r²SCAN+rVV10, with Bader's analysis of the density", "program": "our DFT code", "known_error": "In our tests on over 100 crystals, our DFT code's and VASP's mean charges of an element differed by 0.01 e in the median, and by about 0.3 e at most, in perchlorates, where our DFT code's match a calculation with all the electrons."}, "notes": ["Sites are numbered by element in the order of the structure's list, and are given only where an element's atoms differ by 0.05 e or more.", "A Bader charge is not an oxidation state: in a salt it's usually smaller, and in an alloy it also counts how the atoms share the space.", "Our own script averages the atoms' charges, and gives any maximum of the density on a bond between two like atoms of a non-metal or metalloid to those atoms."], "caution": "The crystal's structure or ground state is in some doubt; see the notes after the results.", "structure": {"cell": {"a": 7.187, "b": 7.68, "c": 11.658, "alpha": 96.11, "beta": 105.14, "gamma": 107.3}, "sites": [["C", "1a", 0, 0, 0], ["C", "1a", 0.0221, 0.1655, 0.6167], ["C", "1a", 0.104, 0.673, 0.4633], ["C", "1a", 0.1251, 0.1434, 0.2068], ["C", "1a", 0.142, 0.6171, 0.268], ["C", "1a", 0.1689, 0.1699, 0.4519], ["C", "1a", 0.1905, 0.1931, 0.5773], ["C", "1a", 0.2249, 0.7104, 0.3867], ["C", "1a", 0.321, 0.1893, 0.2894], ["C", "1a", 0.342, 0.2035, 0.4106], ["C", "1a", 0.3179, 0.6712, 0.9311], ["C", "1a", 0.3366, 0.5272, 0.9881], ["C", "1a", 0.4288, 0.0057, 0.9276], ["C", "1a", 0.4482, 0.8561, 0.9849], ["C", "1a", 0.488, 0.5622, 0.1007], ["C", "1a", 0.5618, 0.1828, 0.9784], ["C", "1a", 0.6068, 0.891, 0.0969], ["C", "1a", 0.622, 0.7391, 0.153], ["C", "1a", 0.7225, 0.2144, 0.0855], ["C", "1a", 0.7526, 0.0737, 0.1449], ["C", "1a", 0.7983, 0.0851, 0.41], ["C", "1a", 0.7977, 0.7019, 0.8211], ["C", "1a", 0.8015, 0.8749, 0.7939], ["C", "1a", 0.8242, 0.1092, 0.5323], ["C", "1a", 0.8906, 0.6868, 0.9383], ["C", "1a", 0.905, 0.5471, 0.4195], ["C", "1a", 0.9056, 0.0286, 0.8858], ["C", "1a", 0.9444, 0.4857, 0.234], ["C", "1a", 0.949, 0.1082, 0.2408], ["C", "1a", 0.9691, 0.1171, 0.3662], ["H", "1a", 0.0408, 0.1864, 0.7129], ["H", "1a", 0.2253, 0.6387, 0.2028], ["H", "1a", 0.2035, 0.6467, 0.8439], ["H", "1a", 0.2355, 0.3858, 0.9474], ["H", "1a", 0.3431, 0.233, 0.641], ["H", "1a", 0.3101, 0.9769, 0.8417], ["H", "1a", 0.3794, 0.809, 0.4213], ["H", "1a", 0.4526, 0.2172, 0.2564], ["H", "1a", 0.4921, 0.2449, 0.477], ["H", "1a", 0.5005, 0.4484, 0.146], ["H", "1a", 0.5519, 0.2991, 0.9352], ["H", "1a", 0.6465, 0.045, 0.3452], ["H", "1a", 0.6924, 0.0873, 0.5649], ["H", "1a", 0.7417, 0.764, 0.2378], ["H", "1a", 0.7237, 0.8845, 0.7033], ["H", "1a", 0.8085, 0.5219, 0.4779], ["H", "1a", 0.8853, 0.5524, 0.9604], ["H", "1a", 0.9106, 0.1672, 0.8728], ["O", "1a", 0.0738, 0.7326, 0.6536], ["O", "1a", 0.114, 0.1536, 0.0871], ["O", "1a", 0.364, 0.8726, 0.6261], ["O", "1a", 0.6099, 0.5544, 0.6252], ["O", "1a", 0.7177, 0.3893, 0.7498], ["O", "1a", 0.8689, 0.3913, 0.1178], ["N", "1a", 0.1862, 0.7653, 0.5893], ["N", "1a", 0.7017, 0.5381, 0.7259], ["N", "1a", 0.8266, 0.4533, 0.3054], ["N", "1a", 0.9907, 0.8351, 0.0274]], "relaxed_in": "r²SCAN+rVV10", "starting_structure": "a measured one from the Crystallography Open Database"}, "values": {"mean_charges_e": {"C": 0.16, "H": 0.09, "O": -0.73, "N": -0.48}, "charges_of_unlike_sites_e": {"C1": 1.16, "C2": -0.03, "C3": 0.26, "C4": 0.44, "C5": 0.05, "C6": -0.01, "C7": -0.03, "C8": 0.02, "C9": -0.01, "C10": -0.02, "C11": -0.04, "C12": -0.04, "C13": -0.02, "C14": 0.0, "C15": -0.04, "C16": -0.01, "C17": -0.01, "C18": -0.04, "C19": 0.43, "C20": 0.02, "C21": -0.04, "C22": 0.27, "C23": 0.03, "C24": -0.05, "C25": 0.64, "C26": 0.63, "C27": 0.03, "C28": 1.16, "C29": 0.02, "C30": -0.01, "H1": 0.04, "H2": 0.12, "H3": 0.08, "H4": 0.04, "H5": 0.08, "H6": 0.09, "H7": 0.12, "H8": 0.1, "H9": 0.08, "H10": 0.07, "H11": 0.08, "H12": 0.05, "H13": 0.06, "H14": 0.06, "H15": 0.14, "H16": 0.13, "H17": 0.13, "H18": 0.09, "O1": -0.51, "O2": -1.19, "O3": -0.49, "O4": -0.49, "O5": -0.51, "O6": -1.19, "N1": 0.34, "N2": 0.34, "N3": -1.29, "N4": -1.28}, "mean_basin_volumes_Å3": {"C": 10.3, "H": 6.3, "O": 15.8, "N": 11.2}}, "ground_state": {"method": "r²SCAN+rVV10", "program": "our DFT code", "energy_above_hull_meV_per_atom": 361, "magnetic_order": "none"}, "notes_on_the_results": {"notes": ["The basins leave out 4% of the cell, where the density is under 0.001 electrons per bohr³.", "The remaining notes are on the crystal's structure and ground state.", "Its volume ends 7% smaller than in the measured structure from which it began. The calculation leaves out thermal and zero-point expansion.", "In our tests on crystals of molecules, so narrow a gap in r²SCAN+rVV10 was typically 25 to 40% narrower than HSE06's, which may itself be too narrow."]}, "run_times": {"this_property": ["Our DFT code, r²SCAN+rVV10 single point with Bader charges (58 atoms, 80 k-points): 63 s on 16 vCPUs (AMD EPYC)."]}}